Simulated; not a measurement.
{"film": "amorphous SiO₂ of ordinary density, built by bond switching", "guest": "Sr", "method": "Plane-wave PAW DFT in our DFT code, at Γ, in fixed periodic cells with one added atom of the guest. Many starts were proposed by a learned potential, and r²SCAN found every structure here, with a cutoff of 330 eV, coarse grids and a held total spin. Energies are single points at those structures, with a free spin and the program's search for lower electronic states, in r²SCAN, r²SCAN+rVV10 and PBEsol at 570 eV, and in HSE06 and DD-PBE0 at 510 eV. (The cutoffs are smooth, and the program's warnings quote their upper ends, 10% higher.) Another method may prefer another site, spin or path than r²SCAN's. DD-PBE0 is PBE0 with 1/ε∞ of exact exchange, here 0.47. A full shell with a wide gap was tested for a magnetic state only in r²SCAN. There is no spin–orbit coupling, and no thermal or zero-point term. A cell's highest filled and lowest empty Kohn–Sham levels are given where they lie at the guest, shifted for its images, which can put them outside the gap.", "cells": "The film is modelled by 5 periodic cells, with no surface, which were chosen from 12 for a low energy and a wide gap. Each was built from chosen groups, with no dangling bond, by Wooten, Winer and Weaire's bond switching on our own rough springs, at a chosen 2.2 g/cm³, so its chemistry is assumed, and a deposited film has more defects. The learned potential PET-MAD-S 1.6 then relaxed each, with or without a brief anneal, and kept whichever of 50 or more local disturbances lowered it, and r²SCAN+rVV10 relaxed it to zero stress. This record uses 2 of them.", "check_against_measurements": "We found no measured energy of solution or charge level to check these against. Ten ions' bonds in silica, two silicate glasses and As₂Se₃ were a mean of 3.7% from those in X-ray absorption, and mostly too long, which missed our mark of 3%. The measured ions have compensating charges nearby, which these lack, and six are in a glass of another composition.", "known_errors": "Cells scatter by a median 0.14 eV, and in 10 trials another seed's first search moved the stablest energy by a mean of 0.15 eV (each about 6% of a typical one), and at worst by 0.65 eV. In cells four times as large, 9 energies at charge +1 moved by a mean of 0.02 eV (about 1%), 16 at +2 by 0.10 eV (2%), and 10 at higher charges by 0.25 eV (5%), and at worst by 0.53 eV. About a tenth of charged sites have a potential that is centred away from the guest, and can be further off. VASP's r²SCAN, at the same structures, differed from 21 energies of solution by a mean of 0.04 eV (1.5%). A search twice as hard found a site over 0.1 eV lower for 16 of 81 charges, and ended that much higher for 3. Real films have rarer and deeper sites, and other defects, than a few small cells do, and their density may differ.", "film_alone": {"atoms_in_a_cell": {"Si": 36, "O": 72}, "density_g_per_cm3": 2.27, "r²SCAN_permittivity_at_Γ_as_a_median_of_three_cells": {"static": 3.81, "optical": 2.13}, "gap_at_Γ_eV": {"r²SCAN": 6.45, "r²SCAN+rVV10": 6.32, "PBEsol": 5.72, "HSE06": 7.55, "DD-PBE0": 10.63}}, "definitions": "An energy of solution is that of moving one atom from its own crystal (fcc Sr, relaxed in each semilocal method on a dense mesh), or from the vacuum, to the lowest site found in a cell. Any electrons go to or from the middle of that method's gap. A real contact sets another Fermi level, and each eV higher adds the charge × 1 eV, so a negative energy needn't mean that the metal dissolves. A charge is the whole cell's, and needn't be the guest's oxidation state. Its images are corrected by Kumagai and Oba's scheme. Charges from 0 to +2 were tried. A learned potential relaxed over 100 starts in a cell, in its voids and its bonds, and at each charge r²SCAN relaxed the lowest few and some others. In cell 2 r²SCAN also started from low sites found there for La. In cell 1 r²SCAN also started from low sites found there for Cs. The guest replaces no atom, so a slow reaction with the film could end lower. A charge has values only if r²SCAN leaves no loose electron, hole or spin in the film in at least half of the cells, though the film's own bonds may take up or give a pair of electrons. A level under 0 or over the gap lies in a band. Two of the film's atoms count as bonded up to 0.33 Å over their covalent radii's sum, unless both are Si, Ge, B or P and they share two or more N, O or C neighbours. A bond is listed as broken or made only if their distance also changes by over 0.5 Å, and a metal's contacts with metals, Si or Ge aren't listed.", "stablest_charge_at_mid-gap": {"r²SCAN": "+2", "r²SCAN+rVV10": "+2", "PBEsol": "+2", "HSE06": "+2", "DD-PBE0": "+2"}, "its_mean_energy_of_solution_eV": {"from_its_crystal": {"r²SCAN": -2.35, "r²SCAN+rVV10": -2.65, "PBEsol": -2.14}, "from_the_free_atom": {"r²SCAN": -4.18, "r²SCAN+rVV10": -4.63, "PBEsol": -3.95, "HSE06": -4.25, "DD-PBE0": -5.11}}, "mean_charge_levels_over_the_valence_edge_eV": {"r²SCAN": {"+2/0": 4.09}, "r²SCAN+rVV10": {"+2/0": 4.08}, "PBEsol": {"+2/0": 3.64}, "HSE06": {"+2/0": 4.95}, "DD-PBE0": {"+2/0": 6.98}}, "methods_agree_on": {"the_stablest_charge": true, "the_sign_from_its_crystal": true, "the_sign_from_the_free_atom": true}, "by_charge": {"0": {"mean_from_its_crystal_eV": {"r²SCAN": -0.62, "r²SCAN+rVV10": -0.81, "PBEsol": -0.58}, "mean_from_the_free_atom_eV": {"r²SCAN": -2.45, "r²SCAN+rVV10": -2.79, "PBEsol": -2.39, "HSE06": -1.91, "DD-PBE0": -1.78}, "r²SCAN_lowest_sites": {"cell 1": {"from_its_crystal_eV": -0.27, "film's_bonds_changed": {"broken": {"Si–O": 1}}, "neighbours_Å": "O 2.20, O 2.38, O 2.59, O 2.62, O 3.02", "guest's_Bader_charge_e": 1.69, "cell's_moment_μB": 0, "highest_filled_level": {"over_the_film's_valence_edge_eV": 3.4, "share_on_the_guest": 0.01}, "atoms_within_3.6_Å_of_the_guest_xyz": "O 0.64 -0.68 1.99; O 2.00 -1.21 -0.46; O -0.15 -2.44 -0.84; O -2.44 -0.21 -0.92; O -2.47 -0.83 1.53; Si -3.13 -1.29 0.13; Si 1.57 -2.94 -0.80; O -1.71 1.72 -2.50; Si 0.43 -0.30 3.49; Si 3.38 -0.57 -0.96"}, "cell 2": {"from_its_crystal_eV": -0.96, "film's_bonds_changed": {"broken": {"Si–O": 1}}, "neighbours_Å": "O 2.29, O 2.50, O 2.61, O 2.71, O 2.75, O 2.99", "guest's_Bader_charge_e": 1.7, "cell's_moment_μB": 0, "highest_filled_level": {"over_the_film's_valence_edge_eV": 3.28, "share_on_the_guest": 0.01}, "atoms_within_3.6_Å_of_the_guest_xyz": "O 0.98 -0.66 1.97; O -2.18 -1.18 -0.29; O -0.89 -0.72 -2.35; O 1.80 -2.03 -0.02; O 0.66 2.66 -0.08; O 2.59 1.22 0.87; Si 2.12 -1.65 1.57; O 0.13 1.55 -2.88; O -2.21 -1.25 2.27; Si -2.24 -1.80 -1.95; O -0.67 2.73 2.11; Si 2.27 2.68 0.29; Si -1.03 0.50 -3.37; Si -0.58 3.46 0.68; Si -3.14 -1.47 0.96"}}}, "+1": {"mean_from_its_crystal_eV": {"r²SCAN": -1.22, "r²SCAN+rVV10": -1.51, "PBEsol": -1.04}, "mean_from_the_free_atom_eV": {"r²SCAN": -3.05, "r²SCAN+rVV10": -3.48, "PBEsol": -2.85, "HSE06": -2.69, "DD-PBE0": -3.05}, "r²SCAN_lowest_sites": {"cell 1": {"from_its_crystal_eV": -0.94, "charge_correction_in_that_eV": 0.52, "film's_bonds_changed": "none", "neighbours_Å": "O 2.69, O 2.76, O 2.79, O 2.81, O 2.96, O 3.02", "guest's_Bader_charge_e": 1.36, "cell's_moment_μB": 1.0, "guest's_Hirshfeld_moment_μB": 0.41, "highest_filled_level": {"over_the_film's_valence_edge_eV": 4.8, "share_on_the_guest": 0.32}, "atoms_within_3.6_Å_of_the_guest_xyz": "O 2.11 0.39 -1.61; O -1.25 2.27 0.96; O -1.43 -1.95 -1.40; O 1.01 -2.47 -0.87; O -0.08 2.70 -1.20; O 2.26 -1.61 1.19; O 2.68 1.76 0.47; Si -1.43 3.13 -0.40; Si -0.25 -3.04 -1.76; Si 2.95 1.72 -1.12"}, "cell 2": {"from_its_crystal_eV": -1.51, "charge_correction_in_that_eV": 0.45, "film's_bonds_changed": {"broken": {"Si–O": 1}}, "neighbours_Å": "O 2.21, O 2.60, O 2.69, O 2.73, O 2.77, O 2.80, O 2.96", "guest's_Bader_charge_e": 1.69, "cell's_moment_μB": 1.0, "guest's_Hirshfeld_moment_μB": 0.01, "highest_filled_level": {"over_the_film's_valence_edge_eV": 1.58, "share_on_the_guest": 0.0}, "lowest_empty_level": {"over_the_film's_valence_edge_eV": 4.31, "share_on_the_guest": 0.01}, "atoms_within_3.6_Å_of_the_guest_xyz": "O -0.39 -0.80 -2.03; O 2.13 1.10 -1.01; O -1.49 1.06 1.98; O -0.71 -2.32 1.25; O 1.56 -2.26 0.38; O -0.92 2.64 0.11; O -2.68 -1.24 0.11; Si 0.38 -3.36 0.65; Si -2.31 -2.13 1.41; O 0.37 2.71 -2.11; Si -1.92 2.54 1.40; Si 3.53 0.52 -0.37"}}}, "+2": {"mean_from_its_crystal_eV": {"r²SCAN": -2.35, "r²SCAN+rVV10": -2.65, "PBEsol": -2.14}, "mean_from_the_free_atom_eV": {"r²SCAN": -4.18, "r²SCAN+rVV10": -4.63, "PBEsol": -3.95, "HSE06": -4.25, "DD-PBE0": -5.11}, "r²SCAN_lowest_sites": {"cell 1": {"from_its_crystal_eV": -2.31, "charge_correction_in_that_eV": 1.83, "film's_bonds_changed": "none", "neighbours_Å": "O 2.51, O 2.76, O 2.78, O 2.80, O 2.86, O 2.92, O 2.94", "guest's_Bader_charge_e": 1.78, "cell's_moment_μB": 0, "atoms_within_3.6_Å_of_the_guest_xyz": "O 1.86 0.33 -1.65; O -1.51 2.12 0.92; O 0.74 -2.54 -0.86; O 1.90 -1.67 1.20; O -0.29 2.58 -1.19; O 2.39 1.62 0.45; O -1.68 -2.00 -1.36; Si 2.72 1.65 -1.15; Si -1.66 3.03 -0.42; Si 2.03 -2.89 0.10"}, "cell 2": {"from_its_crystal_eV": -2.39, "charge_correction_in_that_eV": 1.77, "film's_bonds_changed": "none", "neighbours_Å": "O 2.51, O 2.59, O 2.62, O 2.71, O 2.72, O 2.80", "guest's_Bader_charge_e": 1.74, "cell's_moment_μB": 0, "atoms_within_3.6_Å_of_the_guest_xyz": "O -0.46 2.20 1.13; O 1.63 -0.96 -1.77; O -2.42 0.37 -0.91; O 0.66 -2.08 1.61; O -1.66 0.17 2.15; O 2.02 1.44 -1.30; Si -1.38 1.77 2.43; O -1.37 2.67 -1.67; O 1.18 -0.10 3.23; O 2.93 1.43 1.14; Si 2.55 0.29 -2.35; Si 1.80 -1.46 2.61; O -1.00 -3.37 0.23; O 2.97 -1.10 1.57; Si 2.65 2.40 -0.11; Si 0.54 -3.47 0.73"}}}}, "run_times": ["the guest's starting places, by geometry alone, 2 runs: 8 to 14 s each on 4 vCPUs (AMD EPYC 9755).", "relaxations with a learned potential, and not DFT, 12 runs (109 atoms): 4 to 31 s each on one shared H100.", "relaxations at each charge, in r²SCAN at the searches' cutoff, in our DFT code, 2 runs (109 atoms): 43 to 52 s each on one H100.", "relaxations at each charge, in r²SCAN at the searches' cutoff, in our DFT code, 6 runs (109 atoms): 26 to 97 s each on 4 vCPUs (AMD EPYC 9755).", "single points in r²SCAN, then r²SCAN+rVV10, then PBEsol, with the search for lower states, in our DFT code, 8 runs (108 to 109 atoms): 51 to 210 s each on 8 vCPUs (AMD EPYC, AMD EPYC 9755).", "single points in HSE06, then DD-PBE0, with the search for lower states, in our DFT code, 2 runs (108 atoms): 14 to 21 s each on one H200.", "relaxations of the film with the guest taken out, in r²SCAN at the searches' cutoff, in our DFT code, 2 runs (108 atoms): 204 to 227 s each on 4 vCPUs (AMD EPYC 9755).", "single points in HSE06, then DD-PBE0, with the search for lower states, in our DFT code, 6 runs (109 atoms): 14 to 23 s each on one H100.", "the free atom in r²SCAN, in our DFT code (1 atoms): 42 s on 8 vCPUs (AMD EPYC).", "the free atom in r²SCAN+rVV10, in our DFT code (1 atoms): 44 s on 8 vCPUs (AMD EPYC).", "the free atom in PBEsol, in our DFT code (1 atoms): 8 s on 8 vCPUs (AMD EPYC).", "the free atom in HSE06, in our DFT code (1 atoms): 36 s on 8 vCPUs (AMD EPYC).", "the free atom in DD-PBE0, in our DFT code (1 atoms): 90 s on 8 vCPUs (AMD EPYC).", "the guest's own crystal, relaxed in r²SCAN, in our DFT code (1 atoms): 41 s on 8 vCPUs (AMD EPYC).", "the guest's own crystal, relaxed in r²SCAN+rVV10, in our DFT code (1 atoms): 44 s on 8 vCPUs (AMD EPYC).", "the guest's own crystal, relaxed in PBEsol, in our DFT code (1 atoms): 12 s on 8 vCPUs (AMD EPYC)."]}